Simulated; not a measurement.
{"formula": "TiP3O9", "space_group": "Cc", "property": "orbital make-up of the electronic states", "method": {"name": "r²SCAN+U (U = 1.4 eV on Ti), with Löwdin's projections of the states", "program": "our DFT code", "known_error": "In our tests on eleven compounds of Cr to Ni, VASP's U, which acts on other orbitals than our DFT code's, gave the d states 1 to 9 points more of the valence edge, in one made the lowest empty state another band's, and moved the d states' centre up by up to 0.4 eV and the anion's p down by up to 0.6 in the five where those were compared, while another choice of orbitals often changes a share by 10 to 60% of itself."}, "notes": ["Our DFT code projects the states on free atoms' orbitals, made orthogonal by Löwdin's method, and our own script averages over energy, so counts and shares are approximate.", "A shell's centre is the mean energy of the middle 80% of its filled states, over all its element's atoms, and its marks are the means around their 10% and 90% points. Its count includes its share of the bonds, so a formally empty shell has one too.", "Energies are from the valence-band top, and states are counted down to −12 eV. A shell may have gaps between its marks, so its centre is a mean and needn't be a level. Weight in a distant band can pull a mark far out, and the centre too.", "The U lowers the filled states of the shell that it acts on and raises the empty ones, so these figures depend on its size.", "The shares of the highest filled and the lowest empty state are means over any states that are degenerate with them. Those within 0.3 eV can differ, since a flatter band nearby can outweigh that state.", "The rest of the states lies in shells that aren't named, such as most elements' outer s, or in no orbital, as between the atoms. Most metals' empty p shells aren't projected on, so their neighbours' counts and shares take in part of that weight.", "The remaining notes are on the crystal's structure and ground state.", "A crystal with this formula and space group has been made, but this one began from another, predicted structure, and needn't have the same arrangement of atoms.", "r²SCAN+U can choose the wrong magnetic order, or give one to a crystal that really has none.", "A U can give moments to a compound with one d electron that really has none, as it does the metal SrVO₃, and VO₂, whose ions really pair."], "caution": "Some of these results are doubtful; see the notes after them.", "structure": {"cell": {"a": 13.403, "b": 6.56, "c": 9.592, "beta": 127.44}, "sites": [["Ti", "4a", 0, 0.2395, 0], ["P", "4a", 0.1411, 0.1038, 0.826], ["P", "4a", 0.2439, 0.4395, 0.735], ["P", "4a", 0.359, 0.0892, 0.6751], ["O", "4a", 0.0336, 0.1264, 0.8322], ["O", "4a", 0.124, 0.0349, 0.1905], ["O", "4a", 0.152, 0.4147, 0.0965], ["O", "4a", 0.1751, 0.3248, 0.7992], ["O", "4a", 0.2674, 0.0548, 0.0138], ["O", "4a", 0.2686, 0.2749, 0.6381], ["O", "4a", 0.3633, 0.4745, 0.3926], ["O", "4a", 0.3978, 0.0189, 0.3379], ["O", "4a", 0.4598, 0.1638, 0.6661]], "relaxed_in": "r²SCAN+U (U = 1.4 eV on Ti)", "starting_structure": "a calculated one from the Alexandria database"}, "values": {"filled_shells": {"Ti 3d": {"electrons_per_atom": 2.0, "centre_eV": -3.43, "lower_mark_eV": -8.4, "upper_mark_eV": 0.0}, "P 3p": {"electrons_per_atom": 0.9, "centre_eV": -7.73, "lower_mark_eV": -11.3, "upper_mark_eV": -4.5}, "O 2p": {"electrons_per_atom": 4.8, "centre_eV": -5.51, "lower_mark_eV": -8.7, "upper_mark_eV": -3.3}}, "shares_within_0.3_eV_of_the_valence_band_top_percent": {"Ti 3d": 83, "O 2p": 13, "P 3p": 2, "the rest": 3}, "shares_within_0.3_eV_of_the_conduction_band_bottom_percent": {"Ti 3d": 88, "O 2p": 7, "P 3p": 2, "the rest": 3}, "shares_of_the_highest_filled_state_percent": {"Ti 3d": 83, "O 2p": 14, "P 3p": 1, "the rest": 2}, "shares_of_the_lowest_empty_state_percent": {"Ti 3d": 89, "O 2p": 4, "P 3p": 4, "the rest": 4}, "other_spins_edge_below_the_valence_band_top_eV": 2.88, "other_spins_edge_above_the_conduction_band_bottom_eV": 0.66, "top_and_bottom_have_opposite_spins": false}, "ground_state": {"method": "r²SCAN+U", "program": "our DFT code", "energy_above_hull_meV_per_atom": 7, "magnetic_order": "ferromagnetic", "kind_of_order_is_decided_in_this_method": false}, "notes_on_the_results": {"notes": ["What a shell has below the lowest energy that is counted, as in the 2s bands of N, O and F, is left out, so its count can be short. That limit may run through a band here, so the marks and centres of P 3p may depend on it.", "The remaining notes are on the crystal's structure and ground state.", "The crystal lies 7 meV per atom above another structure of this formula, a measured one (COD 2010155) in space group Cc too but with its atoms arranged differently.", "The magnetic order is undecided, since the lowest states are too close to rank with confidence.", "The gap depends on the order: in r²SCAN+U and on the same k-points, another state, with opposed spins and no net moment, has a gap that is 0.12 eV wider.", "The electrons with a U may settle in several states, and this is the lowest that a search found in this cell."]}, "run_times": {"this_property": ["Our DFT code, r²SCAN+U single point with density of states (26 atoms, 5×5×5 k-mesh, 10×10×10 k-mesh for the density of states, spin-polarised): 6.3 min on 16 vCPUs (AMD EPYC)."]}}